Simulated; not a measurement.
{"material": "amorphous Si₀.₉Mg₀.₁O₁.₉ on monolayer MoS₂", "family": "amorphous insulators on monolayer channels", "design": {"channel": "MoS2", "host": "Si", "guest": "Mg", "share": 0.1, "nitrogen": 0}, "what": "one periodic stack of amorphous Si₀.₉Mg₀.₁O₁.₉ and monolayer MoS₂, with two interfaces", "formula": "Mg4Mo12H8O88S24Si40", "method": "A stack is periodic, with one perfect trigonal prismatic sheet of 12 formula units between the two faces of a film of the insulator. The film was melted and quenched alone by the learned potential PET-MAD, with every mass set to 25 u, and four hydrogens on each face, which extra anions balance (two H₂O in an oxide). Restraints kept it within 21 Å, the anions apart, and each hydrogen on an anion near its face. That potential, with D3's dispersion, laid the sheet on the film and set the stack's height. Then r²SCAN+rVV10 relaxed its atoms for up to about eight steps at Γ, and r²SCAN at one other k-point lined up the sheet and the film's middle by the potentials at their atoms. The insulator's edges are medians over 6 cells of the glass alone, which PET-MAD quenched and r²SCAN relaxed. They are from PBE0 with 1/ε∞ of exact exchange, in one snapshot of PET-MAD's zero-point and 300 K vibrations. The sheet is cut from the 2H crystal, as r²SCAN+rVV10 relaxes that. Its edges are the free sheet's in HSE06, each moved as spin–orbit coupling moves r²SCAN's. The code is our DFT code, but for the crystal, the spin–orbit shifts and the glass's ε∞, which are VASP's.", "check_against_measurements": {"summary": "This method failed its check, against 20 barriers for holes by photoemission on MoS₂ and WS₂ of one or more layers. A change of insulator was 1.31 eV off (root mean square), where 0.5 was allowed and predicting no change gives 1.28. The values were 1.0 eV off, and the worst, one each of TiO₂ and ZnO, 2.5 eV. Three changes of channel on silica were 0.95 eV off, against 0.57. Six conduction edges by internal photoemission were from 0.4 eV too low to 1.4 eV too high. These figures are from before hydrogen was tethered to the anions in the melt. The channel's gap, which the barrier for electrons subtracts, is unchecked, as are the density, the permittivity and the bonds.", "properties": {}}, "caveats": ["The barriers rest on the dipoles of the film's faces, which the potential and the assumed amount of hydrogen set, and the standard errors leave that out. The potential feels no long-range field, and nothing keeps a film unpolarised. So a stack's barriers are for the film's middle, between faces whose own can differ by 2 eV. An insulator that is grown on a sheet may meet it quite differently, and its screening of the sheet's gap isn't included.", "A stack has a gap if r²SCAN gives it over 0.3 eV at its one k-point. The others are averaged in, and the mean is unsound if they are the majority.", "By our own rule, a cell is partly crystallised if its cations' strongest Bragg peak is over half a perfect crystal's. Glassy ones have 0.15 to 0.4 of it, and some lie between.", "The hybrid's gaps of these glasses can miss those of real films by about 2 eV either way. Silica's is 9.9 eV against a measured 8.9 (Afanas'ev and Stesmans, 2000).", "The quick quench leaves defects in some films, such as molecules of water, or silicon with under four anions."], "against_photoemission": "This very pair wasn't compared. In the check's SiO₂ on monolayer MoS₂, the insulator's conduction edge over the channel's valence edge is 1.41 eV above one group's measured value. In the check's SiO₂ on multilayer MoS₂, the insulator's conduction edge over the channel's valence edge is 0.97 eV above one group's measured value. This design may miss by another amount.", "this_stack": {"electron_barrier_ev": 2.697, "hole_barrier_ev": 4.082, "r2scan_gap_at_one_k_point_ev": 1.034}, "mean_of_all_stacks": {"electron_barrier_ev": 2.899, "hole_barrier_ev": 3.879, "percent_with_a_gap": 100.0}, "partly_crystallised": false, "strongest_bragg_peak_of_the_cations": 0.227, "closest_pair_across_without_hydrogen": {"atoms": "S–O", "angstrom": 2.92}, "hydrogens_on_no_anion": 0, "oxygens_with_two_or_more_hydrogens": 1, "silicons_with_under_four_anions": 0, "quench_ps": 13.8, "structure_from_learned_potential": {"lattice_angstrom": [[11.0, 0.0, 0.0], [-5.5, 9.526, 0.0], [0.0, 0.0, 27.421]], "sites_fractional": [["Mo", 0.1486, 0.6557, 0.057], ["S", 0.8142, 0.3219, 0.0007], ["S", 0.8143, 0.3216, 0.114], ["Mo", 0.3157, 0.9881, 0.0568], ["S", 0.9814, 0.6539, 0.0003], ["S", 0.9814, 0.6555, 0.1136], ["Mo", 0.1472, 0.153, 0.0571], ["S", 0.8148, 0.8213, 0.9993], ["S", 0.8126, 0.8204, 0.1123], ["Mo", 0.3152, 0.4894, 0.0572], ["S", 0.9819, 0.155, 0.0003], ["S", 0.9808, 0.1543, 0.1136], ["Mo", 0.4815, 0.8214, 0.0565], ["S", 0.1487, 0.4896, 0.0006], ["S", 0.1477, 0.4892, 0.1136], ["Mo", 0.4828, 0.3213, 0.0569], ["S", 0.1489, 0.9882, 0.0001], ["S", 0.1484, 0.9876, 0.1135], ["Mo", 0.6475, 0.654, 0.0559], ["S", 0.3137, 0.321, 0.0014], ["S", 0.315, 0.3206, 0.1131], ["Mo", 0.8141, 0.9877, 0.0563], ["S", 0.4808, 0.6546, 0.9996], ["S", 0.483, 0.6562, 0.113], ["Mo", 0.6479, 0.1547, 0.0571], ["S", 0.3148, 0.8214, 0.0001], ["S", 0.3158, 0.8222, 0.1134], ["Mo", 0.8144, 0.4881, 0.0573], ["S", 0.4822, 0.1548, 0.0002], ["S", 0.4819, 0.1551, 0.1138], ["Mo", 0.9813, 0.821, 0.0565], ["S", 0.6489, 0.4874, 1.0], ["S", 0.6479, 0.4892, 0.1136], ["Mo", 0.9811, 0.3218, 0.057], ["S", 0.6478, 0.9886, 0.9999], ["S", 0.648, 0.9878, 0.1134], ["O", 0.5277, 0.4733, 0.811], ["Si", 0.295, 0.3693, 0.247], ["O", 0.0643, 0.4786, 0.5584], ["O", 0.1121, 0.9729, 0.4588], ["O", 0.6332, 0.3133, 0.2453], ["Si", 0.6676, 0.7257, 0.3892], ["Si", 0.9858, 0.2969, 0.7047], ["O", 0.661, 0.055, 0.5794], ["O", 0.4021, 0.0539, 0.2414], ["O", 0.8168, 0.5154, 0.4803], ["O", 0.8492, 0.15, 0.4162], ["Si", 0.5317, 0.5348, 0.8656], ["O", 0.4154, 0.3868, 0.3742], ["O", 0.6564, 0.3152, 0.4218], ["O", 0.1547, 0.9234, 0.5963], ["Si", 0.5122, 0.3093, 0.5593], ["O", 0.4049, 0.9496, 0.6263], ["O", 0.3748, 0.7218, 0.4646], ["Si", 0.8815, 0.0022, 0.8391], ["O", 0.4322, 0.1949, 0.3197], ["O", 0.4992, 0.1586, 0.568], ["O", 0.9244, 0.6149, 0.5701], ["O", 0.1796, 0.1699, 0.3386], ["Si", 0.4424, 0.8862, 0.4767], ["O", 0.9449, 0.0025, 0.2886], ["O", 0.0363, 0.0272, 0.5422], ["O", 0.3368, 0.5723, 0.3858], ["O", 0.0068, 0.6752, 0.3438], ["Si", 0.0579, 0.1623, 0.3025], ["O", 0.3185, 0.4723, 0.2014], ["O", 0.862, 0.296, 0.8251], ["Si", 0.7999, 0.7563, 0.6568], ["Si", 0.8424, 0.7005, 0.8501], ["Si", 0.5049, 0.5253, 0.6801], ["Si", 0.0836, 0.6299, 0.5612], ["O", 0.3549, 0.9543, 0.4521], ["O", 0.3967, 0.9164, 0.7421], ["Mg", 0.9436, 0.7417, 0.7357], ["O", 0.182, 0.8498, 0.6835], ["O", 0.6346, 0.1137, 0.7779], ["O", 0.1464, 0.139, 0.6283], ["O", 0.8381, 0.8514, 0.7081], ["O", 0.5274, 0.8373, 0.8017], ["Si", 0.3999, 0.7059, 0.8324], ["Si", 0.8466, 0.6439, 0.3409], ["O", 0.8059, 0.7086, 0.388], ["O", 0.0179, 0.3629, 0.6511], ["O", 0.4399, 0.3968, 0.8983], ["O", 0.7389, 0.4764, 0.3419], ["O", 0.7892, 0.3244, 0.6063], ["Si", 0.2768, 0.2931, 0.6106], ["O", 0.3105, 0.574, 0.7949], ["O", 0.1961, 0.9154, 0.3757], ["Mg", 0.1521, 0.7816, 0.8437], ["O", 0.3392, 0.4689, 0.2956], ["O", 0.7938, 0.0562, 0.8735], ["Si", 0.7794, 0.2175, 0.5665], ["O", 0.6979, 0.3776, 0.7806], ["Si", 0.7531, 0.9937, 0.4361], ["O", 0.8602, 0.653, 0.6704], ["O", 0.3506, 0.2729, 0.5629], ["O", 0.1194, 0.7888, 0.7714], ["Si", 0.8737, 0.241, 0.3677], ["O", 0.9268, 0.1275, 0.7042], ["O", 0.2319, 0.9852, 0.8676], ["O", 0.6292, 0.6627, 0.6501], ["O", 0.5953, 0.4904, 0.7197], ["Si", 0.9211, 0.6505, 0.5109], ["O", 0.8264, 0.9736, 0.7842], ["Si", 0.2665, 0.5408, 0.7387], ["O", 0.1293, 0.2536, 0.254], ["O", 0.1346, 0.3814, 0.7338], ["O", 0.7462, 0.2584, 0.5108], ["Si", 0.7481, 0.3556, 0.3712], ["Si", 0.2344, 0.8016, 0.7318], ["O", 0.4248, 0.9007, 0.5346], ["O", 0.106, 0.893, 0.2854], ["O", 0.8342, 0.7219, 0.2926], ["Si", 0.055, 0.993, 0.5976], ["Si", 0.9188, 0.2226, 0.863], ["Si", 0.149, 0.8174, 0.3275], ["O", 0.1898, 0.7114, 0.6045], ["O", 0.2067, 0.3816, 0.593], ["O", 0.2174, 0.6499, 0.7197], ["Mg", 0.7891, 0.49, 0.6211], ["O", 0.6191, 0.4414, 0.5886], ["Si", 0.2359, 0.8632, 0.6279], ["Si", 0.6502, 0.4933, 0.7744], ["O", 0.5489, 0.3341, 0.499], ["Si", 0.9767, 0.9414, 0.4921], ["O", 0.4042, 0.5717, 0.7073], ["O", 0.7135, 0.8896, 0.3896], ["Si", 0.3952, 0.5964, 0.4427], ["O", 0.721, 0.21, 0.3446], ["O", 0.2727, 0.7943, 0.307], ["O", 0.8597, 0.9735, 0.4713], ["O", 0.4778, 0.6466, 0.868], ["O", 0.6499, 0.9417, 0.717], ["O", 0.9356, 0.8619, 0.2102], ["O", 0.9117, 0.3992, 0.3855], ["O", 0.3786, 0.2872, 0.24], ["Si", 0.6996, 0.3508, 0.4787], ["Si", 0.2444, 0.9904, 0.4272], ["Si", 0.0497, 0.3548, 0.5937], ["O", 0.3334, 0.4538, 0.4713], ["O", 0.8893, 0.7738, 0.5022], ["Si", 0.477, 0.2206, 0.2598], ["Si", 0.5509, 0.9509, 0.7603], ["Si", 0.9542, 0.8688, 0.2687], ["O", 0.8972, 0.8784, 0.6176], ["O", 0.9791, 0.231, 0.3307], ["O", 0.9276, 0.2143, 0.5676], ["Si", 0.4991, 0.0152, 0.5774], ["O", 0.3964, 0.3809, 0.6518], ["O", 0.9635, 0.673, 0.8645], ["Mg", 0.4165, 0.3479, 0.4513], ["Si", 0.7628, 0.2742, 0.7783], ["O", 0.8967, 0.87, 0.8548], ["Si", 0.4131, 0.522, 0.3471], ["O", 0.3315, 0.1607, 0.4131], ["O", 0.0889, 0.6952, 0.5066], ["O", 0.302, 0.7525, 0.8579], ["O", 0.8633, 0.3171, 0.7305], ["O", 0.9914, 0.3299, 0.9075], ["O", 0.7937, 0.6488, 0.7893], ["O", 0.6978, 0.6162, 0.8806], ["O", 0.5742, 0.6468, 0.3412], ["O", 0.0214, 0.1628, 0.8408], ["Si", 0.3369, 0.2209, 0.3567], ["Si", 0.8103, 0.9783, 0.7264], ["O", 0.6086, 0.9688, 0.4615], ["O", 0.568, 0.6528, 0.4367], ["H", 0.9085, 0.7723, 0.1956], ["H", 0.4558, 0.0482, 0.2148], ["H", 0.3078, 0.5521, 0.2083], ["H", 0.3339, 0.8709, 0.2853], ["H", 0.314, 0.0278, 0.8882], ["H", 0.1892, 0.0431, 0.8698], ["H", 0.9849, 0.414, 0.9063], ["H", 0.3921, 0.4025, 0.9269]]}, "structure_after_r2scan": {"lattice_angstrom": [[11.0, 0.0, 0.0], [-5.5, 9.526, 0.0], [0.0, 0.0, 27.421]], "sites_fractional": [["Mo", 0.1117, 0.6525, 0.0577], ["S", 0.7789, 0.3196, 0.0007], ["S", 0.7778, 0.3179, 0.1147], ["Mo", 0.2784, 0.9856, 0.0566], ["S", 0.9446, 0.6511, 0.0006], ["S", 0.9446, 0.6528, 0.1146], ["Mo", 0.1107, 0.1508, 0.0568], ["S", 0.7779, 0.8186, 0.9998], ["S", 0.7767, 0.8177, 0.1134], ["Mo", 0.2784, 0.4858, 0.0574], ["S", 0.9439, 0.1511, 0.0006], ["S", 0.9448, 0.1509, 0.1143], ["Mo", 0.445, 0.8191, 0.0565], ["S", 0.1119, 0.4866, 0.0011], ["S", 0.1121, 0.4854, 0.1147], ["Mo", 0.4453, 0.3186, 0.0569], ["S", 0.1109, 0.9849, 0.9995], ["S", 0.1124, 0.9856, 0.1136], ["Mo", 0.6112, 0.6514, 0.0567], ["S", 0.2778, 0.3192, 0.0005], ["S", 0.2774, 0.3166, 0.1133], ["Mo", 0.7777, 0.985, 0.0571], ["S", 0.4444, 0.6514, 0.9998], ["S", 0.4457, 0.6538, 0.1135], ["Mo", 0.6117, 0.1522, 0.0571], ["S", 0.2771, 0.8178, 0.9999], ["S", 0.2795, 0.8202, 0.114], ["Mo", 0.7781, 0.4852, 0.0579], ["S", 0.4455, 0.1522, 0.9997], ["S", 0.4448, 0.1519, 0.1139], ["Mo", 0.9447, 0.8187, 0.0569], ["S", 0.613, 0.4852, 0.0005], ["S", 0.6105, 0.485, 0.1145], ["Mo", 0.945, 0.3185, 0.0576], ["S", 0.612, 0.986, 0.9998], ["S", 0.6109, 0.9851, 0.1139], ["O", 0.5327, 0.4653, 0.8109], ["Si", 0.3071, 0.3709, 0.249], ["O", 0.0781, 0.4806, 0.556], ["O", 0.1183, 0.968, 0.4573], ["O", 0.6521, 0.3202, 0.2501], ["Si", 0.6781, 0.7302, 0.3894], ["Si", 0.9975, 0.2985, 0.7024], ["O", 0.673, 0.0566, 0.5786], ["O", 0.4177, 0.0602, 0.2445], ["O", 0.8277, 0.5156, 0.4802], ["O", 0.8611, 0.155, 0.4169], ["Si", 0.5359, 0.5284, 0.8654], ["O", 0.4254, 0.3898, 0.3765], ["O", 0.6672, 0.315, 0.4209], ["O", 0.1703, 0.9257, 0.5944], ["Si", 0.5265, 0.3139, 0.5588], ["O", 0.4185, 0.9508, 0.626], ["O", 0.3866, 0.7252, 0.4666], ["Si", 0.8816, 0.001, 0.8391], ["O", 0.4506, 0.201, 0.3231], ["O", 0.5136, 0.1647, 0.5704], ["O", 0.9383, 0.6164, 0.5697], ["O", 0.1936, 0.172, 0.339], ["Si", 0.4532, 0.8904, 0.4759], ["O", 0.9536, 0.006, 0.2917], ["O", 0.0498, 0.0293, 0.5407], ["O", 0.3472, 0.5747, 0.3882], ["O", 0.0168, 0.6802, 0.3434], ["Si", 0.071, 0.1658, 0.3036], ["O", 0.3335, 0.4758, 0.2038], ["O", 0.8659, 0.2958, 0.8234], ["Si", 0.8137, 0.7581, 0.6558], ["Si", 0.8443, 0.6979, 0.8499], ["Si", 0.5159, 0.5291, 0.6778], ["Si", 0.0972, 0.6318, 0.5595], ["O", 0.363, 0.953, 0.4499], ["O", 0.407, 0.9112, 0.7404], ["Mg", 0.9513, 0.7407, 0.7365], ["O", 0.1939, 0.8498, 0.682], ["O", 0.6428, 0.1137, 0.7748], ["O", 0.1604, 0.1402, 0.6268], ["O", 0.8514, 0.8537, 0.7067], ["O", 0.5447, 0.8373, 0.7992], ["Si", 0.4147, 0.7059, 0.8293], ["Si", 0.8561, 0.6477, 0.341], ["O", 0.8162, 0.7125, 0.3884], ["O", 0.0308, 0.3687, 0.6493], ["O", 0.439, 0.3934, 0.8983], ["O", 0.7488, 0.4803, 0.3427], ["O", 0.8025, 0.3266, 0.6048], ["Si", 0.2895, 0.2947, 0.6091], ["O", 0.3284, 0.5743, 0.7913], ["O", 0.207, 0.9225, 0.3732], ["Mg", 0.1603, 0.778, 0.8434], ["O", 0.3437, 0.4679, 0.2983], ["O", 0.7808, 0.0484, 0.8687], ["Si", 0.7917, 0.2185, 0.5652], ["O", 0.7069, 0.3785, 0.7765], ["Si", 0.7639, 0.9974, 0.4356], ["O", 0.8715, 0.6533, 0.6704], ["O", 0.3642, 0.2766, 0.5613], ["O", 0.1296, 0.7899, 0.7703], ["Si", 0.8882, 0.2466, 0.3682], ["O", 0.9389, 0.1294, 0.7], ["O", 0.2363, 0.9656, 0.8784], ["O", 0.6429, 0.6663, 0.6485], ["O", 0.6024, 0.4945, 0.719], ["Si", 0.9322, 0.6514, 0.5105], ["O", 0.8503, 0.9855, 0.7817], ["Si", 0.2767, 0.5409, 0.736], ["O", 0.1411, 0.2533, 0.2545], ["O", 0.146, 0.3805, 0.7317], ["O", 0.7572, 0.2579, 0.5096], ["Si", 0.7591, 0.3576, 0.37], ["Si", 0.2432, 0.8001, 0.7307], ["O", 0.4349, 0.9104, 0.5334], ["O", 0.1111, 0.8942, 0.2832], ["O", 0.8404, 0.7251, 0.2932], ["Si", 0.0696, 0.9943, 0.596], ["Si", 0.9085, 0.2162, 0.864], ["Si", 0.1573, 0.8218, 0.3253], ["O", 0.204, 0.7128, 0.6027], ["O", 0.2185, 0.3825, 0.5919], ["O", 0.2214, 0.6463, 0.7186], ["Mg", 0.8021, 0.4917, 0.6208], ["O", 0.6341, 0.4476, 0.5874], ["Si", 0.2494, 0.8641, 0.6266], ["Si", 0.6556, 0.4923, 0.7736], ["O", 0.5608, 0.3337, 0.4986], ["Si", 0.9855, 0.9409, 0.4911], ["O", 0.4118, 0.5754, 0.7023], ["O", 0.7248, 0.8945, 0.3888], ["Si", 0.4087, 0.6008, 0.4447], ["O", 0.7358, 0.2129, 0.3442], ["O", 0.2809, 0.7983, 0.3049], ["O", 0.8682, 0.9733, 0.471], ["O", 0.4897, 0.6461, 0.8658], ["O", 0.664, 0.943, 0.7151], ["O", 0.9328, 0.8697, 0.211], ["O", 0.9229, 0.4039, 0.3857], ["O", 0.3936, 0.2917, 0.2441], ["Si", 0.7109, 0.351, 0.4775], ["Si", 0.2528, 0.9906, 0.4257], ["Si", 0.0622, 0.3576, 0.592], ["O", 0.3497, 0.4603, 0.4745], ["O", 0.8986, 0.7741, 0.5031], ["Si", 0.4959, 0.2279, 0.2627], ["Si", 0.5629, 0.95, 0.7581], ["Si", 0.9583, 0.8724, 0.2689], ["O", 0.9129, 0.8787, 0.6165], ["O", 0.9986, 0.2394, 0.333], ["O", 0.9403, 0.2162, 0.5663], ["Si", 0.512, 0.0196, 0.5772], ["O", 0.4096, 0.3821, 0.6501], ["O", 0.97, 0.6761, 0.8624], ["Mg", 0.4222, 0.3467, 0.4533], ["Si", 0.7709, 0.2742, 0.7756], ["O", 0.8889, 0.8647, 0.855], ["Si", 0.4215, 0.5237, 0.3489], ["O", 0.3398, 0.1623, 0.4146], ["O", 0.1, 0.6969, 0.5052], ["O", 0.3149, 0.753, 0.8527], ["O", 0.8745, 0.3171, 0.7286], ["O", 0.9641, 0.3166, 0.9107], ["O", 0.7972, 0.6479, 0.7888], ["O", 0.7016, 0.6047, 0.8803], ["O", 0.5822, 0.6489, 0.3422], ["O", 0.0186, 0.1615, 0.8466], ["Si", 0.3503, 0.2247, 0.3579], ["Si", 0.8252, 0.9822, 0.7245], ["O", 0.6193, 0.9729, 0.4609], ["O", 0.5813, 0.6607, 0.4376], ["H", 0.9011, 0.7816, 0.1946], ["H", 0.4754, 0.0524, 0.2198], ["H", 0.3202, 0.5539, 0.2108], ["H", 0.3439, 0.8773, 0.2842], ["H", 0.3236, 0.0005, 0.8959], ["H", 0.1797, 0.9924, 0.8975], ["H", 0.9508, 0.3966, 0.9114], ["H", 0.3823, 0.3954, 0.9247]]}, "definitions": "The barrier for holes is the channel's valence edge less the insulator's, and that for electrons is the insulator's conduction edge less the channel's. By our own rule, the glass's valence edge passes over one filled level for every 20 anions, which in oxides usually puts it 0.2 to 0.7 eV under the highest, and with nitrogen can put it further. Its conduction edge passes over up to as many empty levels that are spread over fewer than ten atoms.", "run_times": ["r²SCAN and HSE06 on the channel in our DFT code, 2 runs (3 to 12 atoms): 8 to 30 s each on 16 vCPUs (AMD EPYC, Intel Xeon).", "melt, quench and vibrations of the glass with PET-MAD, 6 runs (116 atoms): 1,085 to 1,237 s each on 4 vCPUs (Intel Xeon).", "r²SCAN relaxation of the glass in our DFT code, 6 runs (116 atoms): 180 to 485 s each on 16 vCPUs (AMD EPYC, Intel Xeon).", "levels of the glass in our DFT code, once with HSE06 and twice with dielectric-dependent PBE0, 6 runs (116 atoms): 208 to 313 s each on 16 vCPUs (AMD EPYC).", "melt and quench of the film with PET-MAD, 16 runs (140 atoms): 2,086 to 3,187 s each on 4 vCPUs (AMD EPYC).", "relaxation of the sheet on the film with PET-MAD and D3, 16 runs (176 atoms): 376 to 740 s each on 4 vCPUs (AMD EPYC).", "r²SCAN+rVV10 relaxation of the stack in our DFT code, 16 runs (176 atoms): 54 to 127 s each on 16 vCPUs (AMD EPYC, Intel Xeon)."]}